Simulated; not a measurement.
{"formula": "Ag3CuIn4Te8", "space_group": "P-4", "property": "vacancy", "of": {"defect": "Ag vacancy", "site": ["Ag", "1a", 0, 0, 0], "charge": 0}, "method": {"name": "r²SCAN+rVV10 supercell, relaxed in a fixed cell", "program": "dft", "known_error": "In 25 pure metals the vacancy's energy was 0.3 eV from the measured one on average and up to 1.1 eV off, and five vacancies other than O's in compounds with a gap were 0.2 to 1.1 eV too low; no alloy or metallic compound was checked, and of magnetic compounds only two oxides, whose O vacancies were 0.3 and 0.9 eV too high."}, "notes": ["It is in a supercell of 64 atoms that repeats every 12.8 Å.", "In the compound the chemical potential of Ag is at most its element's, and wherever it is lower, the vacancy costs less by as much.", "This functional tends to spread holes that may really be localised, with a distortion and a deep level, and no starting structure was made to localise a single one.", "Only the neutral defect was calculated, though in a crystal with a gap a charged one may cost less.", "An element's sites are numbered in the order in which the structure lists them.", "The values leave out spin–orbit coupling.", "The remaining notes are on the crystal's structure and ground state.", "The ground state's two gaps alone don't show whether spin–orbit coupling has inverted the bands.", "r²SCAN+rVV10 puts Cu's and Ag's filled d levels too high, so such a compound's gap is typically 0.6 to 1.1 eV too narrow, and can close.", "With spin–orbit coupling a gap in r²SCAN+rVV10 is usually too narrow, unless the bands are inverted, so it needn't be nearer the real one than the gap without."], "caution": "Some of these results are doubtful; see the notes after them.", "structure": {"cell": {"a": 6.39, "c": 12.734}, "sites": [["Ag", "1a", 0, 0, 0], ["Ag", "2g", 0, 0.5, 0.2578], ["Cu", "1d", 0.5, 0.5, 0.5], ["In", "1b", 0, 0, 0.5], ["In", "1c", 0.5, 0.5, 0], ["In", "2g", 0, 0.5, 0.7464], ["Te", "4h", 0.2424, 0.2506, 0.1276], ["Te", "4h", 0.2641, 0.7336, 0.3834]], "relaxed_in": "r²SCAN+rVV10", "starting_structure": "a calculated one from the Materials Project"}, "values": {"formation_energy_with_its_atom_put_in_its_element_eV": 0.28, "the_same_with_no_atom_moved_eV": 0.7, "element_as": "fcc Ag (space group Fm-3m)", "change_of_net_moment_muB": null}, "ground_state": {"method": "r²SCAN+rVV10", "program": "dft", "energy_above_hull_meV_per_atom": 5, "magnetic_order": "none"}, "notes_on_the_results": {"notes": ["Of the sites that DFT relaxed, the cheapest is Ag1.", "Relaxing moves the nearest atoms: 4 Te by 0.28 Å inwards.", "It has no moment in this cell, where both spins share an odd number of electrons equally, though a lone vacancy would have at least one unpaired. The crystal's gap in r²SCAN+rVV10 is 0.50 eV, and the vacancy leaves 1.0 holes in the valence band or near it. Electrons or holes crowd the band of so small a cell, and an estimate of that, 0.15 eV, has been taken off the energy. Even so, the vacancy's energy can lie 0.5 eV from a lone one's.", "A learned potential (PET-OMat) gave DFT its first guesses, and found no other low minimum by pushing the atoms around this vacancy. Also relaxed: Ag2, 0.09 eV higher (its largest move is Te's 0.28 Å)."]}, "run_times": {"this_property": ["The learned potential PET-OMat, relaxations of a supercell with a vacancy (63 atoms, 2 defect positions): 43 s on 16 vCPUs (AMD EPYC).", "r²SCAN+rVV10 relaxation in a fixed cell, 3 runs (9 k-points): from 61 s (63 atoms, 4 steps) to 90 s (64 atoms, 4 steps) on 16 vCPUs, summing to 3.9 min.", "r²SCAN+rVV10 single point, 8 runs (63 atoms): from 45 s (9 k-points) to 3.8 min (9 k-points, spin-polarised) on 16 vCPUs (Intel Xeon), summing to 17 min.", "r²SCAN+rVV10 single point (16 atoms, 36 k-points): 23 s on 4 vCPUs (Intel Xeon).", "Together these used 5.7 vCPU-hours.", "Its runs, timed or not, include those on the perfect crystal, but not any shared ones behind its element's energy."]}}